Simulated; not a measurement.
{"formula": "Ba4PbF10", "space_group": "I4/mmm", "property": "effective masses", "method": {"name": "r²SCAN without spin–orbit coupling or phonons, as the bare bands' conductivity masses, averaged over each edge's carriers at 300 K", "program": "The DFT code and BoltzTraP2 26.3.1"}, "notes": ["A carrier's mass is the harmonic mean over directions.", "The distance to the next band is the least at one k-point, among the states within 0.1 eV of the edge.", "A density-of-states mass gives the effective density of states at 300 K, and can lie under the conductivity mass where a band isn't parabolic.", "Spin–orbit coupling on its heavy atoms can change the masses markedly.", "Values are capped at 50 mₑ. A heavier mass is only rough, and the interpolation's noise can make it far too light.", "Coordinates of k are in the reciprocal axes of the conventional cell.", "The remaining notes are on the crystal's structure and ground state.", "Without spin–orbit coupling, the gap in r²SCAN of a halide of Tl or Pb is typically about 10% too narrow.", "With spin–orbit coupling a gap in r²SCAN is usually too narrow, so it needn't be nearer the real one than the gap without."], "caution": "Some of these results are doubtful; see the notes after them.", "structure": {"cell": {"a": 4.34, "c": 30.702}, "sites": [["Ba", "4e", 0, 0, 0.1991], ["Ba", "4e", 0, 0, 0.4027], ["Pb", "2a", 0, 0, 0], ["F", "4d", 0, 0.5, 0.25], ["F", "8g", 0, 0.5, 0.0467], ["F", "8g", 0, 0.5, 0.1482]], "relaxed_in": "r²SCAN", "starting_structure": "a calculated one, made by putting other elements into a structure from the Materials Project or the Crystallography Open Database and relaxing it with the learned potential PET-OMat"}, "values": {"electron_mass_mₑ": 0.86, "electron_masses_by_direction_mₑ": {"in the ab plane": 0.58, "along c": 20}, "electron_density_of_states_mass_mₑ": 1.1, "effective_density_of_conduction_states_at_300_K_per_cm3": 2.9e+19, "conduction_bottom_at": "zone-boundary point k = (0, 0, 1)", "distance_to_the_next_conduction_band_eV": 1.55, "hole_mass_mₑ": 5.6, "hole_masses_by_direction_mₑ": {"in the ab plane": 3.8, "along c": "over 50"}, "hole_density_of_states_mass_mₑ": 4.9, "effective_density_of_valence_states_at_300_K_per_cm3": 2.7e+20, "valence_top_at": "zone-boundary point k = (0.5, 0.5, 0)", "distance_to_the_next_valence_band_eV": 1.28}, "ground_state": {"method": "r²SCAN", "program": "dft", "energy_above_hull_meV_per_atom": 4, "magnetic_order": "none"}, "notes_on_the_results": {"notes": ["Holes, whose edge lies at the zone-boundary point k = (0.5, 0.5, 0): 3.76 mₑ in the ab plane and over 100000 along c, with a harmonic mean of 5.63. Their density-of-states mass, with all bands and valleys, is 4.90 mₑ. At the edge's own wavevector, the next band lies 1.50 eV lower. Among the states within 0.1 eV of the edge, that vertical distance falls to about 1.28 eV."], "on_the_method": {"known_error": "We have no test on bands as narrow as its holes', whose masses depend strongly on the functional, and whose real carriers often hop as small polarons."}}, "run_times": {"this_property": ["r²SCAN single point with band energies (15 atoms, 49 k-points, bands at 30 k-points): 23 s on 4 vCPUs (Intel Xeon).", "r²SCAN single point with band energies, 4 runs (15 atoms, 49 k-points): from 7 s (bands at 66 k-points) to 22 s (bands at 320 k-points) on 16 vCPUs, summing to 68 s.", "BoltzTraP2, band interpolation and Boltzmann transport (15 atoms, 2 bands, 192 irreducible k-points): 3 s on 4 vCPUs (AMD EPYC).", "Together these used 20 vCPU-minutes."]}}